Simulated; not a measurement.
{"material": "amorphous SiO₂/largely crystalline HfO₂ with an oxide layer of 75% Ba and 25% Pb", "family": "dipole layers between amorphous silica and largely crystalline hafnia", "design": {"dopant": "Pb", "codopant": "Ba", "share": 75}, "added_cations_1e14_per_cm2": {"Ba": 5.44, "Pb": 1.81}, "method": "Learned potentials made this structure. NEP89 quenched the two films, and PET-MAD relaxed them, and then, with every mass set to 25 u, melted the middle of the stack at 5000 K, held it at 3200 K for 4.5 ps, cooled it to 1400 K in 9 ps and then to 100 K, and relaxed it. r²SCAN at 500 eV (PAW, Γ point, dipole correction) then relaxed it for up to 12 steps, towards 0.12 eV/Å. Atoms tagged 0 stayed where the potentials put them, and those tagged 2 moved as one body. The undoped stacks' and crystalline oxides' values were calculated beforehand in the DFT code, with the same PAW files. A threshold shift is the vacuum step of a blank, which is the same stack with a layer of HfO₂, less this stack's.", "check_against_measurements": "This method missed its check: for six elements, differences between mean shifts were 0.32 V off, where 0.25 was allowed and predicting no change gives 0.44. That supports a large change's direction, and not its size. The other quantities are unchecked. No measured shift was compared for Ba. No measured shift was compared for Pb.", "limits": "There is no silicon channel, gate metal or fixed charge, and the layer was put at the interface by hand. The potentials have no explicit long-range electrostatics. PET-MAD's energies favour large dipoles more than r²SCAN's do, so it probably exaggerates differences between layers. The slab's free faces can set its gap. The melt's height is fixed by an assumed volume for each oxide, which the added thickness mostly repeats.", "note": "This is one small glass. Its step scatters from glass to glass by 0.6 to 1.2 V, depending on the layer, so only the mean of many is a prediction. A state's shares are as the DFT code divides it among the atoms, and another division would give other shares.", "zero_of_the_shifts": "The blank only adds HfO₂ to HfO₂, which should shift nothing, yet its vacuum step lies 0.26 ± 0.05 V from that of the stack with no layer, for an unknown cause. So the zero of these shifts is unsure by about that much, and those from the blank were mostly more negative than the measured ones.", "threshold_shift_of_all_cells_V": {"mean": -1.368, "standard_error": 0.085, "cells": 128, "mean_from_the_stack_with_no_layer": -1.103}, "r2SCAN": {"vacuum_step_hafnia_less_silica_eV": 0.44, "slab_gap_eV": 2.84, "highest_filled_state_shares": {"O": 0.76, "Si": 0.02, "Hf": 0.03, "Ba": 0.01, "Pb": 0.18}, "lowest_empty_state_shares": {"O": 0.56, "Si": 0.42, "Hf": 0.0, "Ba": 0.02, "Pb": 0.0}, "threshold_shift_V": -2.265, "largest_force_left_eV_per_angstrom": 0.494, "dopants": {"Ba": {"effective_coordination_number": 5.17, "oxygen_bond_angstrom": 2.679, "share_of_its_oxygens_on_Si": 0.52, "share_of_its_oxygens_on_Hf": 0.52}, "Pb": {"effective_coordination_number": 3.0, "oxygen_bond_angstrom": 2.261, "share_of_its_oxygens_on_Si": 0.29, "share_of_its_oxygens_on_Hf": 0.71}}, "Si_O_Si_bridges": 43, "oxygens_on_one_Si": 9, "O_O_bonds": 0}, "structure_from_the_learned_potentials": {"cell_angstrom": [10.5, 10.5, 30.0], "elements": "O Si O O O O O O Si Si O O O Si O O O Si O O Si O O O Si Si O Si Si Si Si O O O O O O Si Si O Si O Si O O O O O Si Si O O O Si O O O Si O O Si O Si O O Si Si O O O O O Hf O O O Hf O O O O O O O O O Hf O Hf O O O O O O O Hf O O O O O Hf O Hf O O O Hf O Hf Hf Hf O O O Hf O Hf Hf O O O Hf Hf O Hf O Hf O O Hf O O O Hf O Hf Hf Hf O Hf O O Ba Ba Ba O Ba Pb O Pb O Ba O O O O O Ba", "tags": "1100001100011111010100011011000110001000100101011100010010010101011010002121112222112222121221221112211112122222121211112112212221221111121221111111111111111111", "positions_angstrom": [[0.843, 5.476, 11.734], [0.78, 1.091, 9.421], [7.84, 9.416, 5.88], [8.157, 5.403, 7.669], [1.144, 0.239, 6.126], [3.814, 4.537, 5.867], [5.105, 9.466, 10.713], [6.734, 0.899, 9.969], [5.002, 1.686, 6.402], [2.759, 5.348, 6.83], [5.724, 2.92, 5.656], [5.095, 2.23, 13.069], [4.833, 6.955, 14.863], [3.487, 7.393, 14.18], [9.083, 4.126, 12.536], [5.845, 7.368, 12.119], [7.448, 3.324, 9.177], [9.657, 5.235, 11.591], [1.737, 1.59, 8.249], [2.476, 8.267, 15.079], [8.158, 5.497, 6.041], [0.932, 2.723, 5.928], [3.029, 6.828, 6.248], [9.411, 4.939, 9.982], [8.75, 8.327, 11.363], [9.995, 9.21, 8.932], [10.097, 8.601, 10.41], [2.396, 5.342, 12.178], [6.322, 9.556, 6.446], [4.019, 7.942, 6.864], [8.679, 4.283, 8.719], [5.648, 5.764, 10.032], [8.91, 6.754, 11.775], [1.177, 5.092, 6.728], [6.14, 9.698, 8.064], [0.122, 8.522, 5.884], [2.599, 6.062, 13.655], [4.744, 5.787, 8.726], [5.435, 4.437, 6.111], [9.903, 0.354, 8.982], [5.112, 6.063, 11.524], [5.652, 0.36, 5.785], [0.051, 3.935, 6.506], [5.414, 4.745, 12.399], [9.838, 3.474, 7.901], [5.102, 2.919, 10.464], [8.956, 8.503, 7.92], [0.615, 10.032, 15.115], [1.187, 8.777, 15.978], [6.145, 2.332, 9.347], [4.578, 7.365, 8.3], [5.369, 8.294, 6.032], [9.338, 4.465, 5.552], [5.175, 8.88, 12.282], [8.583, 6.984, 5.641], [2.973, 9.179, 6.773], [1.153, 1.105, 10.903], [1.333, 9.26, 6.73], [5.412, 1.902, 7.947], [3.023, 3.81, 12.125], [9.041, 8.372, 6.298], [3.484, 6.21, 11.28], [1.845, 1.586, 6.629], [7.584, 8.872, 10.291], [5.596, 4.886, 7.673], [4.624, 3.323, 12.037], [6.363, 9.796, 9.702], [3.397, 1.702, 6.219], [0.066, 7.626, 16.095], [3.217, 5.222, 8.412], [0.969, 8.95, 8.287], [6.674, 5.241, 5.412], [6.399, 7.772, 24.162], [1.746, 4.434, 19.969], [10.355, 6.033, 24.535], [0.871, 9.819, 20.124], [7.502, 9.427, 18.533], [9.191, 2.636, 20.936], [2.297, 9.529, 24.582], [5.102, 9.521, 24.531], [2.615, 4.274, 22.758], [10.396, 4.285, 22.572], [3.864, 9.437, 20.939], [6.39, 2.322, 20.283], [2.298, 6.023, 24.576], [7.871, 0.775, 22.771], [6.397, 0.772, 24.158], [7.543, 9.526, 24.588], [10.315, 4.241, 20.344], [10.402, 0.776, 22.575], [6.063, 2.616, 16.634], [10.347, 2.536, 24.526], [2.621, 0.774, 22.767], [9.034, 7.927, 18.825], [5.152, 7.766, 22.573], [7.874, 7.779, 22.777], [2.585, 9.276, 19.272], [2.303, 5.77, 17.297], [6.993, 4.214, 18.84], [5.145, 4.271, 22.565], [2.291, 2.528, 24.577], [3.469, 0.66, 19.057], [5.152, 0.678, 20.364], [9.051, 9.542, 21.007], [2.727, 2.666, 19.141], [10.404, 7.79, 22.582], [4.178, 4.292, 18.879], [7.868, 4.28, 22.765], [3.736, 6.023, 23.049], [7.538, 2.525, 24.577], [8.986, 6.029, 23.061], [1.148, 4.278, 24.155], [2.843, 5.989, 19.18], [5.151, 0.768, 22.57], [0.794, 2.099, 19.486], [5.1, 6.017, 24.527], [5.398, 7.684, 20.387], [8.751, 2.757, 16.949], [10.206, 7.948, 20.434], [7.878, 6.062, 18.687], [5.096, 2.524, 24.524], [9.418, 6.049, 20.919], [6.588, 6.003, 20.51], [1.153, 7.779, 24.165], [1.148, 0.778, 24.16], [4.044, 6.009, 20.923], [3.737, 9.524, 23.054], [7.543, 6.022, 24.586], [8.981, 2.529, 23.052], [7.23, 9.586, 16.608], [10.353, 9.537, 24.546], [3.732, 2.525, 23.047], [3.932, 2.51, 20.897], [7.8, 5.838, 16.687], [6.377, 9.488, 20.391], [7.256, 2.279, 18.252], [9.76, 5.035, 18.605], [6.393, 4.273, 24.153], [9.989, 0.804, 20.414], [8.99, 9.529, 23.066], [2.622, 7.777, 22.77], [5.538, 4.215, 20.414], [8.755, 0.678, 18.808], [6.514, 7.625, 18.587], [1.091, 9.637, 12.698], [4.892, 0.287, 16.225], [7.457, 1.352, 12.696], [6.072, 0.56, 18.461], [4.14, 4.429, 16.096], [7.681, 3.937, 15.493], [1.495, 7.391, 19.751], [0.257, 5.465, 16.516], [3.671, 8.499, 12.882], [0.321, 1.367, 16.874], [2.619, 2.582, 17.188], [3.935, 7.756, 18.911], [1.835, 9.373, 17.363], [8.881, 9.284, 12.624], [6.0, 9.768, 13.298], [7.543, 7.828, 14.888]]}, "structure_after_r2SCAN": {"cell_angstrom": [10.5, 10.5, 30.0], "elements": "O Si O O O O O O Si Si O O O Si O O O Si O O Si O O O Si Si O Si Si Si Si O O O O O O Si Si O Si O Si O O O O O Si Si O O O Si O O O Si O O Si O Si O O Si Si O O O O O Hf O O O Hf O O O O O O O O O Hf O Hf O O O O O O O Hf O O O O O Hf O Hf O O O Hf O Hf Hf Hf O O O Hf O Hf Hf O O O Hf Hf O Hf O Hf O O Hf O O O Hf O Hf Hf Hf O Hf O O Ba Ba Ba O Ba Pb O Pb O Ba O O O O O Ba", "tags": "1100001100011111010100011011000110001000100101011100010010010101011010002121112222112222121221221112211112122222121211112112212221221111121221111111111111111111", "positions_angstrom": [[0.767, 5.6, 11.54], [0.516, 1.476, 9.288], [7.84, 9.416, 5.88], [8.157, 5.403, 7.669], [1.144, 0.239, 6.126], [3.814, 4.537, 5.867], [4.965, 9.502, 10.477], [6.715, 0.921, 9.969], [5.002, 1.686, 6.402], [2.759, 5.348, 6.83], [5.724, 2.92, 5.656], [4.843, 2.303, 13.076], [4.327, 7.613, 14.712], [3.04, 7.792, 13.838], [9.13, 4.36, 12.688], [5.612, 7.482, 12.062], [7.448, 3.324, 9.177], [9.606, 5.362, 11.578], [1.737, 1.59, 8.249], [1.781, 8.662, 14.355], [8.158, 5.497, 6.041], [0.932, 2.723, 5.928], [3.029, 6.828, 6.248], [9.338, 4.943, 9.999], [8.656, 8.409, 11.342], [9.995, 9.21, 8.932], [10.043, 8.672, 10.429], [2.302, 5.457, 11.978], [6.322, 9.556, 6.446], [4.019, 7.942, 6.864], [8.679, 4.283, 8.719], [5.68, 5.783, 10.014], [8.798, 6.833, 11.705], [1.177, 5.092, 6.728], [6.14, 9.698, 8.064], [0.122, 8.522, 5.884], [2.47, 6.274, 13.4], [4.744, 5.787, 8.726], [5.435, 4.437, 6.111], [9.903, 0.354, 8.982], [5.012, 6.129, 11.443], [5.652, 0.36, 5.785], [0.051, 3.935, 6.506], [5.258, 4.835, 12.374], [9.838, 3.474, 7.901], [5.052, 2.976, 10.435], [8.956, 8.503, 7.92], [0.131, 10.608, 14.603], [0.704, 9.329, 15.446], [6.136, 2.338, 9.375], [4.578, 7.365, 8.3], [5.369, 8.294, 6.032], [9.338, 4.465, 5.552], [4.906, 9.0, 12.044], [8.583, 6.984, 5.641], [2.973, 9.179, 6.773], [0.663, 1.915, 10.747], [1.333, 9.26, 6.73], [5.412, 1.902, 7.947], [2.912, 3.92, 12.019], [9.041, 8.372, 6.298], [3.418, 6.244, 11.048], [1.845, 1.586, 6.629], [7.5, 8.862, 10.247], [5.596, 4.886, 7.673], [4.511, 3.38, 11.988], [6.339, 9.851, 9.677], [3.397, 1.702, 6.219], [-0.404, 8.219, 15.732], [3.217, 5.222, 8.412], [0.969, 8.95, 8.287], [6.674, 5.241, 5.412], [6.087, 8.388, 23.466], [1.478, 5.047, 19.315], [10.043, 6.649, 23.839], [0.563, 10.436, 19.412], [7.227, 10.062, 17.867], [8.888, 3.245, 20.244], [1.985, 10.146, 23.886], [4.79, 10.137, 23.836], [2.303, 4.89, 22.062], [10.084, 4.901, 21.876], [3.563, 10.031, 20.245], [6.07, 2.904, 19.607], [1.985, 6.64, 23.88], [7.559, 1.391, 22.075], [6.085, 1.389, 23.462], [7.231, 10.142, 23.892], [10.053, 4.822, 19.678], [10.09, 1.392, 21.879], [5.731, 3.18, 16.026], [10.035, 3.153, 23.83], [2.309, 1.39, 22.071], [8.736, 8.552, 18.18], [4.84, 8.382, 21.878], [7.562, 8.395, 22.082], [2.286, 9.865, 18.609], [1.979, 6.342, 16.639], [6.764, 4.782, 18.239], [4.833, 4.887, 21.87], [1.979, 3.145, 23.881], [3.172, 1.255, 18.376], [4.857, 1.274, 19.688], [8.748, 10.169, 20.309], [2.45, 3.289, 18.498], [10.092, 8.406, 21.886], [3.895, 4.9, 18.215], [7.556, 4.896, 22.069], [3.423, 6.64, 22.353], [7.226, 3.142, 23.881], [8.674, 6.645, 22.366], [0.836, 4.894, 23.459], [2.541, 6.606, 18.5], [4.838, 1.384, 21.875], [0.507, 2.742, 18.82], [4.788, 6.633, 23.831], [5.097, 8.296, 19.686], [8.381, 3.192, 16.076], [9.92, 8.577, 19.76], [7.64, 6.652, 18.132], [4.784, 3.14, 23.828], [9.088, 6.653, 20.181], [6.288, 6.631, 19.821], [0.841, 8.395, 23.469], [0.836, 1.394, 23.464], [3.748, 6.634, 20.229], [3.425, 10.141, 22.358], [7.231, 6.638, 23.89], [8.669, 3.146, 22.356], [7.101, 10.397, 15.902], [10.041, 10.153, 23.85], [3.42, 3.141, 22.352], [3.624, 3.113, 20.208], [7.574, 6.305, 16.155], [6.088, 10.082, 19.706], [6.963, 2.864, 17.546], [9.513, 5.572, 17.925], [6.081, 4.89, 23.458], [9.691, 1.421, 19.744], [8.678, 10.146, 22.37], [2.31, 8.393, 22.074], [5.256, 4.811, 19.741], [8.477, 1.311, 18.127], [6.261, 8.24, 17.831], [0.907, 10.248, 12.322], [4.23, 1.085, 15.764], [7.394, 1.179, 13.624], [5.778, 1.141, 17.8], [3.948, 5.015, 15.555], [7.394, 4.579, 14.736], [1.207, 8.014, 19.069], [-0.06, 6.035, 15.851], [3.335, 8.705, 12.439], [0.051, 2.055, 16.251], [2.416, 3.114, 16.531], [3.652, 8.363, 18.206], [1.596, 9.969, 16.664], [8.716, 9.399, 12.572], [5.651, 9.936, 13.06], [7.067, 8.222, 14.682]]}, "run_times": ["melt and quench of 2 cells with the learned potential PET-MAD, 64 runs (160 atoms): 2,989 to 5,808 s each on 4 vCPUs (AMD EPYC, Intel Xeon).", "r²SCAN relaxation, 128 runs (160 atoms): 133 to 1,210 s each on 16 vCPUs (AMD EPYC, Intel Xeon).", "HSE06 single point, 4 runs (160 atoms): 426 to 1,100 s each on 16 vCPUs (AMD EPYC, Intel Xeon)."]}